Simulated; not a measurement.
{"series": "Exchange of Et in AlEt3 with a co-reactant, in the gas", "what_changes": "the co-reactant", "about": "These values are gathered from the members' own records, and the series may have further members that aren't given here. A pair of members is compared in the methods that have both. The methods disagree on it if two put it in opposite orders, each by more than any stated margin, and it's otherwise too close to tell if one is within that margin. Signs are counted likewise. A percentage is null where the mean size is within the margin. Agreement between methods doesn't show that they're right.", "quantities": [{"quantity": "the reaction's enthalpy at 298 K, in kJ/mol", "methods_and_checks": ["Single points, in Gaussian bases, on PBE0-D3(BJ) structures, with shared vibrational and spin–orbit terms. CCSD(T) is in a triple-zeta basis, with MP2's correction to quadruple zeta. A member may never have been made. The check that follows covers only the members that are marked as within it. On 30 measured exchange enthalpies (nearly all the mean, per ligand, of replacing all of a centre's halides, methyls or hydrides with HF or water), ωB97M-V is off by a mean of 5 kJ/mol (11%), and passes the marks that were set beforehand."], "members": [{"member": "HF, which leaves F on the centre and gives H–Et", "note": "It's within the check.", "ωB97M-V": -202.7, "PBE0-D3(BJ)": -195.6, "r²SCAN-D4": -208.4, "ωB97M(2)": -204.0, "CCSD(T)": -205.1}, {"member": "NH3, which leaves NH2 on the centre and gives H–Et", "ωB97M-V": -109.5, "PBE0-D3(BJ)": -105.3, "r²SCAN-D4": -112.7, "ωB97M(2)": -111.2, "CCSD(T)": -112.4}, {"member": "H2O, which leaves OH on the centre and gives H–Et", "ωB97M-V": -151.6, "PBE0-D3(BJ)": -145.5, "r²SCAN-D4": -156.5, "ωB97M(2)": -153.3, "CCSD(T)": -154.2}, {"member": "H2S, which leaves SH on the centre and gives H–Et", "ωB97M-V": -130.9, "PBE0-D3(BJ)": -134.9, "r²SCAN-D4": -137.4, "ωB97M(2)": -133.6, "CCSD(T)": -133.7}], "agreement": {"margin": 4.0, "all methods": {"on_each_member's_sign": {"agree": 4, "disagree": 0}, "on_each_pair's_order": {"agree": 6, "disagree": 0}}, "PBE0-D3(BJ) against ωB97M-V": {"on_each_member's_sign": {"agree": 4, "disagree": 0}, "on_each_pair's_order": {"agree": 6, "disagree": 0}, "mean_difference": 3.35, "mean_absolute_difference_as_percent_of_the_mean_size": 3.6, "mean_absolute_difference_in_changes_between_members_as_percent_of_their_mean_size": 11.7}, "r²SCAN-D4 against ωB97M-V": {"on_each_member's_sign": {"agree": 4, "disagree": 0}, "on_each_pair's_order": {"agree": 6, "disagree": 0}, "mean_difference": -5.08, "mean_absolute_difference_as_percent_of_the_mean_size": 3.4, "mean_absolute_difference_in_changes_between_members_as_percent_of_their_mean_size": 3.6}, "ωB97M(2) against ωB97M-V": {"on_each_member's_sign": {"agree": 4, "disagree": 0}, "on_each_pair's_order": {"agree": 6, "disagree": 0}, "mean_difference": -1.85, "mean_absolute_difference_as_percent_of_the_mean_size": 1.2, "mean_absolute_difference_in_changes_between_members_as_percent_of_their_mean_size": 1.4}, "CCSD(T) against ωB97M-V": {"on_each_member's_sign": {"agree": 4, "disagree": 0}, "on_each_pair's_order": {"agree": 6, "disagree": 0}, "mean_difference": -2.67, "mean_absolute_difference_as_percent_of_the_mean_size": 1.8, "mean_absolute_difference_in_changes_between_members_as_percent_of_their_mean_size": 0.6}}}, {"quantity": "the saddle point's enthalpy over the separate reactants at 298 K, in kJ/mol", "methods_and_checks": ["Single points, in Gaussian bases, on PBE0-D3(BJ) structures, with shared vibrational and spin–orbit terms. CCSD(T) is in a triple-zeta basis, with MP2's correction to quadruple zeta. A member may never have been made. The check that follows covers only the members that are marked as within it. A check on 9 measured activation energies (of β-hydride elimination from alkyls of B, Al and Ga, and of the decay of SiH4, Si2H6 and GeH4) missed its marks, as only 5 gave a saddle in PBE0. With ωB97M-V added for such saddles, 9 of the same cases give one, and ωB97M-V is off by a mean of 10 kJ/mol (6.3%), and most on Si2H6, whose saddle lies under its products. Its changes between like molecules are 83% off, and too few are clear for a verdict. Any complex of the two reactants isn't calculated here. Where a Lewis acid meets a base such as NH3 or H2O, the barrier from their complex can be higher by 100 kJ/mol or more."], "members": [{"member": "HF, which leaves F on the centre and gives H–Et", "note": "The saddle lies below the separate reactants, which first bind to each other.", "ωB97M-V": -28.3, "PBE0-D3(BJ)": -31.6, "r²SCAN-D4": -40.6, "ωB97M(2)": -23.4, "CCSD(T)": -22.3}, {"member": "NH3, which leaves NH2 on the centre and gives H–Et", "ωB97M-V": 12.4, "PBE0-D3(BJ)": -1.4, "r²SCAN-D4": -8.1, "ωB97M(2)": 15.9, "CCSD(T)": 13.4}, {"member": "H2O, which leaves OH on the centre and gives H–Et", "note": "The saddle lies below the separate reactants, which first bind to each other.", "ωB97M-V": -16.0, "PBE0-D3(BJ)": -24.5, "r²SCAN-D4": -34.8, "ωB97M(2)": -11.7, "CCSD(T)": -12.8}, {"member": "H2S, which leaves SH on the centre and gives H–Et", "ωB97M-V": 12.5, "PBE0-D3(BJ)": -9.7, "r²SCAN-D4": -14.2, "ωB97M(2)": 15.1, "CCSD(T)": 12.6}], "agreement": {"margin": 4.0, "all methods": {"on_each_member's_sign": {"agree": 2, "disagree": 2}, "on_each_pair's_order": {"agree": 5, "disagree": 0, "too_close_to_tell": 1}}, "PBE0-D3(BJ) against ωB97M-V": {"on_each_member's_sign": {"agree": 2, "disagree": 1, "too_close_to_tell": 1}, "on_each_pair's_order": {"agree": 5, "disagree": 0, "too_close_to_tell": 1}, "mean_difference": -11.9, "mean_absolute_difference_as_percent_of_the_mean_size": 69.1, "mean_absolute_difference_in_changes_between_members_as_percent_of_their_mean_size": 41.1}, "r²SCAN-D4 against ωB97M-V": {"on_each_member's_sign": {"agree": 2, "disagree": 2}, "on_each_pair's_order": {"agree": 5, "disagree": 0, "too_close_to_tell": 1}, "mean_difference": -19.6, "mean_absolute_difference_as_percent_of_the_mean_size": 113.2, "mean_absolute_difference_in_changes_between_members_as_percent_of_their_mean_size": 29.8}, "ωB97M(2) against ωB97M-V": {"on_each_member's_sign": {"agree": 4, "disagree": 0}, "on_each_pair's_order": {"agree": 5, "disagree": 0, "too_close_to_tell": 1}, "mean_difference": 3.83, "mean_absolute_difference_as_percent_of_the_mean_size": 22.1, "mean_absolute_difference_in_changes_between_members_as_percent_of_their_mean_size": 5.1}, "CCSD(T) against ωB97M-V": {"on_each_member's_sign": {"agree": 4, "disagree": 0}, "on_each_pair's_order": {"agree": 5, "disagree": 0, "too_close_to_tell": 1}, "mean_difference": 2.57, "mean_absolute_difference_as_percent_of_the_mean_size": 14.9, "mean_absolute_difference_in_changes_between_members_as_percent_of_their_mean_size": 13.2}}}]}